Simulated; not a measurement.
{"formula": "Ba2YCu2InO7", "space_group": "P4/mmm", "property": "magnetic ground state among collinear orders", "method": {"name": "r²SCAN+U (U = 3 eV on Cu)", "program": "dft", "known_error": "It can choose the wrong order, or give one to a crystal that really has none, and on three antiferromagnets of divalent Cu in our tests, r²SCAN with a U made the strongest coupling 1.3 to 1.9 times the measured one. Its competing phases and elements may have used one too. Put on one zero, their energies agreed within 0.13 meV per atom in nine of ten, but about one magnetic run in fifty ended in another state."}, "notes": ["The moments are spins alone, and a site's is that within a sphere whose radius is about 0.4 of its atom's shortest bond.", "In our tests on ten oxides and oxychlorides of divalent Cu, the gap in r²SCAN with a U missed measured ones by 0.4 eV on average, and was from 1.0 too narrow to 0.4 too wide."], "caution": "Some of these results are doubtful; see the notes after them.", "structure": {"cell": {"a": 3.823, "c": 12.619}, "sites": [["Ba", "2g", 0, 0, 0.2927], ["Y", "1a", 0, 0, 0], ["Cu", "2h", 0.5, 0.5, 0.1279], ["In", "1d", 0.5, 0.5, 0.5], ["O", "1b", 0, 0, 0.5], ["O", "2h", 0.5, 0.5, 0.3409], ["O", "4i", 0, 0.5, 0.1133]], "relaxed_in": "r²SCAN+U (U = 3 eV on Cu)", "starting_structure": "a calculated one from the Open Quantum Materials Database"}, "values": {"magnetic_order": "antiferromagnetic", "kind_of_order_is_decided_in_this_method": true, "net_moment_μB_per_formula_unit": 0.0, "site_moments_μB": {"Cu": [0.57, -0.57]}, "list_of_orders": [{"order": "the ground state's order (spins opposed in all of the Cu–Cu pairs at 3.24 Å, all at 3.82 Å and all at 9.39 Å)", "energy_meV_per_magnetic_atom": -171}, {"order": "spins opposed in all of the Cu–Cu pairs at 3.24 Å, all at 3.82 Å and none at 9.39 Å", "energy_meV_per_magnetic_atom": -171}, {"order": "spins opposed in none of the Cu–Cu pairs at 3.24 Å, all at 3.82 Å and all at 9.39 Å", "energy_meV_per_magnetic_atom": -166}, {"order": "spins opposed in none of the Cu–Cu pairs at 3.24 Å, all at 3.82 Å and none at 9.39 Å", "energy_meV_per_magnetic_atom": -166}, {"order": "parallel spins (0.4 μB on Cu)", "energy_meV_per_magnetic_atom": 0}]}, "ground_state": {"method": "r²SCAN+U", "program": "dft", "energy_above_hull_meV_per_atom": 58}, "notes_on_the_results": {"notes": ["By their coarse meshes of k-points, the list's energies can be several meV off.", "Spins are opposed in all of the Cu–Cu pairs at 3.23 Å and in all at 3.82 Å. The spins form (112) layers 1.3 Å apart, two up and two down. The pairs that O bridges at over 140° are Cu–O–Cu at 3.82 Å (169°), all opposed.", "This is the lowest state found from 13 collinear starts. The list's distances and energies, per Cu, are from rougher runs with fewer k-points, on the structure relaxed from parallel spins. With the two compared states relaxed and with the full k-points, this state lies 169 meV per Cu below parallel spins. The list leaves out further states, from −77 up. In the list, the state at 0 is a metal.", "The electrons with a U may settle in several states, and this is the lowest that a search found in this cell."]}}